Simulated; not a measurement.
{"formula": "CoAl2Si2", "space_group": "C2/m", "property": "Bader charges", "method": {"name": "r²SCAN, with Bader's analysis of the density", "program": "our DFT code", "known_error": "In our tests on over 100 crystals, our DFT code's and VASP's mean charges of an element differed by 0.01 e in the median, and by about 0.3 e at most, in perchlorates, where our DFT code's match a calculation with all the electrons."}, "notes": ["Sites are numbered by element in the order of the structure's list, and are given only where an element's atoms differ by 0.05 e or more.", "A Bader charge is not an oxidation state: in a salt it's usually smaller, and in an alloy it also counts how the atoms share the space.", "Our own script averages the atoms' charges, and gives any maximum of the density on a bond between two like atoms of a non-metal or metalloid to those atoms.", "Electrons between the atoms, as in an electride, count as an atom's unless the density has a maximum there.", "The remaining notes are on the crystal's structure and ground state.", "r²SCAN puts the magnetic metals Cr, Fe and Co too low in energy beside many of their compounds, so one that has been made can seem unstable, most of all where that element is among its competing phases."], "values": {"mean_charges_e": {"Co": -2.33, "Al": 1.88, "Si": -0.71}, "charges_of_unlike_sites_e": {"Al1": 1.79, "Al2": 1.97, "Si1": -1.33, "Si2": -0.1}, "mean_basin_volumes_Å3": {"Co": 19.4, "Al": 6.8, "Si": 18.3}}, "structure": {"cell": {"a": 8.423, "b": 3.675, "c": 9.063, "beta": 96.22}, "sites": [["Co", "4i", 0.1916, 0, 0.3148], ["Al", "4i", 0.0963, 0, 0.6924], ["Al", "4i", 0.4111, 0, 0.8432], ["Si", "4i", 0.2944, 0, 0.0931], ["Si", "4i", 0.3617, 0, 0.5362]], "relaxed_in": "r²SCAN", "starting_structure": "a calculated one from the Alexandria database"}, "ground_state": {"method": "r²SCAN", "program": "our DFT code", "energy_above_hull_meV_per_atom": 75, "magnetic_order": "none"}, "run_times": {"this_property": ["Our DFT code, r²SCAN single point with Bader charges (10 atoms, 648 k-points): 18 s on 16 vCPUs (AMD EPYC)."]}}